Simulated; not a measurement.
{"formula": "BaRuO3", "space_group": "R-3m", "property": "relaxed structure and ground state", "method": {"name": "PBE+D3", "program": "dft", "in_general": "The crystal is relaxed with density functional theory in a plane-wave PAW code, using PBE+D3, with spin. That is PBE, a GGA functional, with the D3(BJ) correction for dispersion forces. DFT starts from a learned potential's guess (PET-MAD or PET-OMat) where that lies near the starting structure, and from the starting structure too where the guess goes far. A few collinear magnetic orders are tried wherever a moment survives, and the relaxation keeps the starting symmetry unless such an order lowers it. All this is at 0 K, for perfectly ordered crystals, without zero-point energy, spin–orbit coupling or a Hubbard U.", "caveats": ["The ground state's runs didn't search the filling of the open d or f shell, so a state of lower energy, perhaps with a gap, may have been missed."]}, "structure": {"cell": {"a": 5.739, "c": 21.692}, "sites": [["Ba", "3a", 0, 0, 0], ["Ba", "6c", 0, 0, 0.2188], ["Ru", "3b", 0, 0, 0.5], ["Ru", "6c", 0, 0, 0.3831], ["O", "9e", 0.5, 0, 0], ["O", "18h", 0.1567, 0.8433, 0.5588]], "relaxed_in": "PBE+D3", "starting_structure": "a calculated one from the Materials Project", "before_relaxation": {"space_group": "R-3m", "cell": {"a": 5.795, "c": 21.589}, "sites": [["Ba", "3a", 0, 0, 0], ["Ba", "6c", 0, 0, 0.2179], ["Ru", "3b", 0, 0, 0.5], ["Ru", "6c", 0, 0, 0.3831], ["O", "9e", 0.5, 0, 0], ["O", "18h", 0.156, 0.844, 0.5585]]}}, "values": {"volume_Å3_per_atom": 13.75, "density_g_per_cm3": 6.92, "formation_energy_eV_per_atom": -1.869, "band_gap_eV": 0.0, "magnetic_order": "ferrimagnetic", "net_spin_moment_μB_per_formula_unit": 0.03, "largest_atomic_spin_moment_μB": 0.54}, "notes_on_the_results": {"notes": ["Relaxed BaRuO₃: space group R-3m, 15 atoms in the primitive cell, 13.75 Å³ per atom, 6.92 g/cm³", "Neighbours: Ba1 has 12 O (6 at 2.87 and 6 at 2.92 Å) [BaO₁₂ cuboctahedron]. Ba2 has 12 O (6 at 2.87, 3 at 2.98 and 3 at 2.99 Å) [BaO₁₂ anticuboctahedron]. Ru1 has 6 O at 2.01 Å and 2 Ru at 2.53 Å [RuO₆ octahedron, angles 84 to 96°]. Ru2 has 6 O (3 at 1.98 and 3 at 2.00 Å) and 1 Ru at 2.53 Å [RuO₆ octahedron, angles 85 to 93°]. O1 has 2 Ru at 1.98 Å (180° apart) and 4 Ba (2 at 2.87 and 2 at 2.99 Å). O2 has 2 Ru at 2.00 and 2.01 Å (78° apart) and 4 Ba (2 at 2.87, 1 at 2.92 and 1 at 2.98 Å). The shortest Ba–Ru distance is 3.49 Å.", "Formation energy: −1.869 eV per atom, from bcc Ba (space group Im-3m), hcp Ru (space group P6_3/mmc) and O₂ molecules.", "Magnetism: ferrimagnetic, with a net moment of 0.03 μB per formula unit (μ₀M = 0.005 T). Spins are opposed in all of the Ru2–Ru2 pairs at 3.96 Å and in all at 5.07 Å. The pairs that O bridges at over 140° are Ru–O–Ru at 3.96 Å (180°), all opposed. The moments within atomic spheres, whose radii are about 0.4 of each atom's shortest bond and so grow with it, are Ru1 −0.20; Ru2 0.54 and −0.29; O1 0.04; O2 0.03 and −0.06 μB.", "This is the lowest state found from 14 collinear starts. On the structure relaxed from parallel spins, rougher runs with fewer k-points give the states these energies in meV per magnetic atom, by the share of pairs that are opposed: this order (half of Ru1–Ru2 at 2.53 Å and all of Ru2–Ru2 at 3.95 Å), −2.7; all of Ru1–Ru2 at 2.53 Å and none of Ru2–Ru2 at 3.95 Å, 0; all of Ru1–Ru2 at 2.53 Å and 1/3 of Ru2–Ru2 at 3.95 Å (0.2 μB on Ru), +0.1. With each relaxed and with the full k-points, this state lies 3.7 meV per magnetic atom below the state that parallel spins led to. Some spins of a parallel start turned over by themselves, so there is no relaxed parallel state to compare with. The list leaves out the state without moments, which lies at +4.0. The atoms that count as magnetic here are 2/3 of the Ru.", "Band gap (PBE+D3): none, so it is a metal. The density of states at the Fermi level, averaged over about 0.1 eV, is 0.32 per eV per atom. Its spin polarisation is 17%, in favour of the majority spin."]}, "run_times": {"this_calculation": ["PBE+D3 single point, 13 runs: from 6 s (15 atoms, 108 k-points, light settings) to 42 s (15 atoms, 108 k-points, spin-polarised, light settings) on 4 vCPUs, summing to 4.0 min.", "PBE+D3 single point, 6 runs (spin-polarised): from 7 s (30 atoms, 64 k-points, light settings) to 18 s (15 atoms, 500 k-points) on 16 vCPUs, summing to 79 s.", "PBE+D3 relaxation, 2 runs (15 atoms, 196 k-points, spin-polarised, 6 steps): 14 to 40 s each on 16 vCPUs (AMD EPYC).", "PBE+D3 single point with band energies (15 atoms, 500 k-points, bands at 151 k-points, spin-polarised): 37 s on 16 vCPUs (AMD EPYC).", "s-dftd3, D3 dispersion energies at several volumes (15 atoms): 2 s on 4 vCPUs (Intel Xeon).", "Together these used 61 vCPU-minutes."]}}